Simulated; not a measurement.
{"formula": "La3Te4", "space_group": "I-43d", "property": "relaxed structure and ground state", "method": {"name": "vdW-DF-cx", "program": "VASP 6.6.1", "in_general": "The crystal is relaxed with density functional theory in VASP, a plane-wave PAW code, using vdW-DF-cx, a nonlocal van der Waals functional, with spin. DFT starts from a learned potential's guess (PET-MAD or PET-OMat) where that lies near the starting structure, and from the starting structure too where the guess goes far. A few collinear magnetic orders are tried wherever a moment survives, and the relaxation keeps the starting symmetry unless such an order lowers it. All this is at 0 K, for perfectly ordered crystals, without zero-point energy, spin–orbit coupling or a Hubbard U. VASP gives the energies, forces and stresses, and our own optimiser moves the atoms and the cell, with the stress corrected for the finite cutoff."}, "values": {"volume_Å3_per_atom": 31.18, "density_g_per_cm3": 7.05, "formation_energy_eV_per_atom": -1.645, "band_gap_eV": 0.0, "magnetic_order": "none"}, "structure": {"cell": {"a": 9.558}, "sites": [["La", "12a", 0.375, 0, 0.25], ["Te", "16c", 0.0767, 0.0767, 0.0767]], "relaxed_in": "vdW-DF-cx", "starting_structure": "a measured one from the Crystallography Open Database", "before_relaxation": {"space_group": "I-43d", "cell": {"a": 9.619}, "sites": [["La", "12a", 0.375, 0, 0.25], ["Te", "16c", 0.083, 0.083, 0.083]]}}, "measured": ["Measured at an unlisted temperature: a = 9.619 Å (Inorganic Materials (USSR) 1, 943, 1965; COD 1537887). The relaxed volume is 1.9% smaller. In the measured cell, the relaxed fractional coordinates put every atom within 0.11 Å of its measured place."], "notes_on_the_results": {"notes": ["Relaxed La₃Te₄: space group I-43d, 14 atoms in the primitive cell, 31.18 Å³ per atom, 7.05 g/cm³", "Neighbours: La has 8 Te (4 at 3.24 and 4 at 3.38 Å). Te has 6 La (3 at 3.24 and 3 at 3.38 Å).", "DFT ends in this structure both from the starting structure and from a learned potential's guess.", "Formation energy: −1.645 eV per atom, from double hcp La (space group P6_3/mmc) and trigonal Te (space group P3_121).", "Magnetism: no moments. No lower state came from starting with parallel spins.", "Band gap (vdW-DF-cx): none, so it is a metal. The density of states at the Fermi level, averaged over about 0.1 eV, is 0.94 per eV per atom."]}, "run_times": {"this_calculation": ["VASP, vdW-DF-cx single point, 5 runs (14 atoms): from 52 s (4×4×4 k-mesh, light settings) to 2.1 min (5×5×5 k-mesh) on 16 vCPUs, summing to 8.3 min.", "The learned potential PET-OMat, finite-difference Hessian to precondition DFT's relaxation, 2 runs (14 atoms): 7 to 9 s each on 4 vCPUs (Intel Xeon).", "VASP, vdW-DF-cx relaxation, 2 runs (14 atoms, 4 steps): 3.1 min (3×3×3 k-mesh) and 7.5 min (4×4×4 k-mesh) on 16 vCPUs.", "VASP, vdW-DF-cx single point with band energies (14 atoms, 5×5×5 k-mesh, bands at 32 k-points): 6.2 min on 16 vCPUs (AMD EPYC).", "Together these used 6.7 vCPU-hours."]}}